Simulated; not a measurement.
{"formula": "C16H14N2O3", "space_group": "P-1", "property": "Bader charges", "method": {"name": "r²SCAN+rVV10, with Bader's analysis of the density", "program": "our DFT code", "known_error": "In our tests on over 100 crystals, our DFT code's and VASP's mean charges of an element differed by 0.01 e in the median, and by about 0.3 e at most, in perchlorates, where our DFT code's match a calculation with all the electrons."}, "notes": ["Sites are numbered by element in the order of the structure's list, and are given only where an element's atoms differ by 0.05 e or more.", "A Bader charge is not an oxidation state: in a salt it's usually smaller, and in an alloy it also counts how the atoms share the space.", "Our own script averages the atoms' charges, and gives any maximum of the density on a bond between two like atoms of a non-metal or metalloid to those atoms.", "The remaining notes are on the crystal's structure and ground state.", "In a crystal of molecules, the gap in r²SCAN+rVV10 was typically 35 to 45% narrower than by G₀W₀ in our tests."], "caution": "The crystal's structure or ground state is in some doubt; see the notes after the results.", "values": {"mean_charges_e": {"C": 0.3, "H": 0.1, "O": -1.21, "N": -1.33}, "charges_of_unlike_sites_e": {"C1": 0.01, "C2": 0.01, "C3": 0.36, "C4": 0.41, "C5": -0.05, "C6": -0.03, "C7": -0.03, "C8": 1.61, "C9": -0.05, "C10": -0.05, "C11": -0.04, "C12": -0.04, "C13": -0.03, "C14": -0.03, "C15": 0.85, "C16": 1.94, "H1": 0.06, "H2": 0.08, "H3": 0.07, "H4": 0.06, "H5": 0.1, "H6": 0.05, "H7": 0.06, "H8": 0.06, "H9": 0.05, "H10": 0.54, "H11": 0.06, "H12": 0.07, "H13": 0.08, "H14": 0.12, "O1": -1.13, "O2": -1.24, "O3": -1.27, "N1": -1.31, "N2": -1.36}, "mean_basin_volumes_Å3": {"C": 10.1, "H": 6.2, "O": 16.6, "N": 12.1}}, "structure": {"cell": {"a": 9.243, "b": 9.129, "c": 10.758, "alpha": 71.42, "beta": 71.87, "gamma": 54.69}, "sites": [["C", "2i", 0.0472, 0.1826, 0.4244], ["C", "2i", 0.0637, 0.0186, 0.2309], ["C", "2i", 0.0984, 0.8509, 0.7085], ["C", "2i", 0.1069, 0.7724, 0.6115], ["C", "2i", 0.1783, 0.5695, 0.1414], ["C", "2i", 0.2112, 0.0522, 0.3627], ["C", "2i", 0.219, -0.0298, 0.2693], ["C", "2i", 0.2826, 0.5814, 0.0054], ["C", "2i", 0.2811, 0.2492, 0.675], ["C", "2i", 0.2935, 0.0858, 0.6875], ["C", "2i", 0.2879, 0.2938, 0.7844], ["C", "2i", 0.3135, 0.9669, 0.809], ["C", "2i", 0.3098, 0.174, 0.9056], ["C", "2i", 0.3242, 1.0104, 0.9174], ["C", "2i", 0.3351, 0.7856, 0.8245], ["C", "2i", 0.3913, 0.6492, 0.6365], ["H", "2i", 0.0394, 0.2453, 0.4985], ["H", "2i", 0.0698, -0.0422, 0.1564], ["H", "2i", 0.0395, 0.6842, 0.1459], ["H", "2i", 0.184, 0.4408, 0.1708], ["H", "2i", 0.2393, 0.5755, 0.2108], ["H", "2i", 0.3359, 0.0122, 0.3876], ["H", "2i", 0.3489, 0.8665, 0.226], ["H", "2i", 0.2672, 0.3404, 0.5797], ["H", "2i", 0.2883, 0.0502, 0.6027], ["H", "2i", 0.3392, 0.5792, 0.4932], ["H", "2i", 0.2775, 0.4207, 0.7762], ["H", "2i", 0.3176, 0.2077, 0.9902], ["H", "2i", 0.3447, 0.915, 1.0105], ["H", "2i", 0.4761, 0.6752, 0.8217], ["O", "2i", 0.2355, 0.7563, 0.9523], ["O", "2i", 0.3966, 0.4553, 0.9479], ["O", "2i", 0.443, 0.4429, 0.3748], ["N", "2i", 0.2753, 0.7725, 0.7225], ["N", "2i", 0.2866, 0.6525, 0.5687]], "relaxed_in": "r²SCAN+rVV10", "starting_structure": "a measured one from the Crystallography Open Database"}, "ground_state": {"method": "r²SCAN+rVV10", "program": "our DFT code", "energy_above_hull_meV_per_atom": 178, "magnetic_order": "none"}, "notes_on_the_results": {"notes": ["The basins leave out 7% of the cell, where the density is under 0.001 electrons per bohr³.", "The remaining notes are on the crystal's structure and ground state.", "The crystal's relaxation moved far from the starting structure.", "Its volume ends 7% smaller than in the measured structure from which it began. The calculation leaves out thermal and zero-point expansion."]}, "run_times": {"this_property": ["Our DFT code, r²SCAN+rVV10 single point with Bader charges (70 atoms, 60 k-points): 75 s on 16 vCPUs (Intel Xeon)."]}}